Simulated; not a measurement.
{"formula": "Zr2Pt2Bi", "space_group": "P4/mbm", "property": "electric field gradients and quadrupole couplings", "method": {"name": "r²SCAN", "program": "dft", "known_error": "These runs use's own PAW data, which differ from the ground state's."}, "notes": ["Spin–orbit coupling is left out, which can move the gradients at and beside Pt and Bi. In our tests it moved some heavy elements' by next to nothing, and Bi's in Bi₂Se₃ by over half.", "We haven't compared a gradient at Pt with measurement, so the known error doesn't cover it."], "caution": "Some of these results are doubtful; see the notes after them.", "structure": {"cell": {"a": 7.76, "c": 3.398}, "sites": [["Zr", "4g", 0.1626, 0.6626, 0], ["Pt", "4h", 0.372, 0.872, 0.5], ["Bi", "2b", 0, 0, 0.5]], "relaxed_in": "r²SCAN", "starting_structure": "a calculated one from the Alexandria database"}, "values": {"sites": {"Zr": {"Vzz_1e21_V_per_m2": 10.6, "asymmetry": 0.3, "isotope": "91Zr", "quadrupole_coupling_size_MHz": 45.1, "highest_NQR_line_MHz": 13.3}, "Pt": {"Vzz_1e21_V_per_m2": -17.5, "asymmetry": 0.22}, "Bi": {"Vzz_1e21_V_per_m2": -5.15, "asymmetry": 0.0, "Vzz_axis": "along c (towards a neighbouring Bi)", "isotope": "209Bi", "quadrupole_coupling_size_MHz": 52.6, "highest_NQR_line_MHz": 8.76}}}, "ground_state": {"method": "r²SCAN", "program": "dft", "energy_above_hull_meV_per_atom": 106, "magnetic_order": "none"}, "notes_on_the_results": {"notes": ["The gradients are for atoms at rest. Vzz is the tensor's principal value of largest size. A coupling is the size of eQVzz/h, for the isotope's tabulated quadrupole moment Q (Stone, IAEA, INDC(NDS)-0833, 2021, and for Bi arXiv:2503.19488).", "At Bi, a coarser mesh of k-points changes the gradient by 10%.", "By Löwdin's projections in the DFT code, Bi's p orbital along the axis of Vzz holds 1.11 electrons, and the two across it 1.17 each on average. These counts move charge from anions to cations, so they compare only between sites with like neighbours, and to about 0.03 electron. In our tests an imbalance of under 0.2 electron followed the gradient poorly.", "The gradient at Pt is what is left of large parts that cancel.", "At Zr and Pt, a coarser mesh of k-points may change the gradient by up to a quarter, or by 0.04 × 10²¹ V/m² where it is small."]}, "run_times": {"this_property": ["r²SCAN single point with electric field gradients (10 atoms, 1,944 k-points): 2.6 min on 4 vCPUs (Intel Xeon).", "r²SCAN single point with electric field gradients on a coarser k-mesh as a check (10 atoms, 832 k-points): 63 s on 4 vCPUs (Intel Xeon).", "r²SCAN single point (10 atoms, 450 k-points): 44 s on 4 vCPUs (Intel Xeon).", "Together these used 17 vCPU-minutes."]}}